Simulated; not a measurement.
{"formula": "CaSn3", "space_group": "P4mm", "property": "optical response and colour of a metal", "method": {"name": "r²SCAN", "program": "dft", "known_error": "In our tests on 21 metals, its reflectance near 633 nm missed the measured one by 4 percentage points in the median, but by 19 to 28 in copper, TiN and AuAl₂, and in an earlier test by 38 in VN."}, "notes": ["The spectrum is that of independent particles, without local fields or spin–orbit coupling. The free electrons' damping isn't calculated, but taken as 0.1 eV. The transitions between bands are smeared by 0.1 eV, and their lifetimes, which would smooth peaks and dips, are left out.", "A reflectance is a flat surface's at normal incidence, and the colour is that of its mirror reflection in daylight. They and ε are means over polarisations. The film is free-standing and has that mean ε, and the sunlight is AM1.5G. The sphere is far smaller than the wavelength, and a value for a range is a mean over photon energy.", "The lowest plasmon is taken as the first energy at which ε₁ rises through zero with an ε₂ under 2, or under 5 if that zero is sharp. The strongest peak of energy loss can lie far higher. Over 8 eV ε₁ often grazes zero, so the plasmon can be many eV wide, and another zero could have counted. Its energy hasn't been tested against measurement.", "The remaining notes are on the crystal's structure and ground state.", "r²SCAN puts grey tin, the reference for Sn, about 0.1 eV per atom too far below white tin, the metal (against the real difference in Mehl et al., arXiv:2010.07168). So a metal's formation energy can be about 0.1 eV too high for each Sn atom, as our fit to measured intermetallics also finds, with a wide scatter. That changes its energy above the hull only where elemental Sn is a competing phase."], "values": {"unscreened_plasma_energy_of_free_electrons_eV": 4.14, "least_unscreened_plasma_energy_over_polarisations_eV": 3.44, "polarisation_of_plasmon_and_onset": "across c", "lowest_plasmon_eV": 13.09, "interband_onset_eV": null, "reflectance_percent": {"450 nm": 78, "550 nm": 81, "633 nm": 80, "650 nm": 80}, "permittivity_at_633_nm": {"ε1": -29, "ε2": 27}, "interband_ε2": {"0.5 eV": 148, "0.75 eV": 158, "1 eV": 97, "1.25 eV": 58, "1.5 eV": 48, "2 eV": 25, "3 eV": 8.1, "5 eV": 6.0}, "plasmonic_quality_−ε1/ε2_at_633_nm": 1.1, "colour_CIELAB": {"L*": 92, "a*": -1, "b*": 3, "C*": 3}, "sunlight_absorbed_by_an_opaque_piece_percent": 20, "daylight_through_a_10_nm_film_percent": 16, "width_of_hyperbolic_range_eV": 0.0, "absorption_of_a_small_sphere_in_water_um2_per_um3": {"400 to 700 nm": 9.6, "700 to 1350 nm": 1.8}, "mean_interband_ε2_from_800_to_2500_nm": 101}, "structure": {"cell": {"a": 4.719, "c": 4.838}, "sites": [["Ca", "1a", 0, 0, 0], ["Sn", "1b", 0.5, 0.5, 0.0661], ["Sn", "2c", 0.5, 0, 0.5096]], "relaxed_in": "r²SCAN", "starting_structure": "a calculated one from the Open Quantum Materials Database"}, "ground_state": {"method": "r²SCAN", "program": "dft", "energy_above_hull_meV_per_atom": 49, "magnetic_order": "none"}, "notes_on_the_results": {"notes": ["The free electrons' plasma energy is 4.14 eV (4.4 across c and 3.4 along c). The plasmon is given for light polarised across c, where the crystal conducts best. That polarisation's ε₁ first rises through zero at 0.34 eV, but with an ε₂ of 218 that is too damped to count as a plasmon. The lowest zero that is sharp, or has little loss, is the plasmon at 13.09 eV.", "Up to 8 eV, the mean ε₂ of the transitions between bands has a local peak of 170 at 0.6 eV. For light polarised across c, the ε₂ of the transitions between bands is already over 1 at 0.3 eV, the lowest energy that is looked at, so no onset is given. A clear window, in which it stays under 1 just above the plasmon, is looked for only where the plasmon lies under 5 eV.", "The absorption of a small sphere of it in water has no strong, clear peak between 0.5 and 5 eV, but rises to 88 μm² per μm³ by 5 eV. The sphere's plasmon needs ε₁ near −3.5 and a small ε₂.", "From 0.63 eV to 0.91 eV, ε₁ is negative for one polarisation and positive for another. But to count as hyperbolic it has to be larger in size than ε₂ in both, and no such range is 0.05 eV wide. Within that stretch it comes nearest at 0.74 eV, where ε is −45 + 181i across c and 33 + 130i along c."]}, "run_times": {"this_property": ["r²SCAN single point with independent-particle optics (4 atoms, 588 k-points, 294-point k-mesh for the optics, 63 bands, k·p interpolation between the k-points): 51 s on 4 vCPUs (Intel Xeon)."]}}